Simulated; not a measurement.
{"formula": "K4Re2OCl10", "space_group": "I4/mmm", "property": "lattice thermal conductivity", "of": {"temperature_K": 300}, "method": {"name": "the phonons' Boltzmann equation with three-phonon, four-phonon and isotope scattering but none by spins, and wave-like tunnelling between branches, on forces from r²SCAN+rVV10", "program": "The DFT code, phono3py 4.13 and FourPhonon 1.3, with our own scripts for the force constants", "known_error": "In our tests near 300 K, some in PBEsol, crystals that were too anharmonic for this method or had imaginary modes came out at 0.3 to 4 times the measured value."}, "notes": ["The crystal is taken as perfectly ordered, and any mixing of its elements on one kind of site, as in a solid solution, would usually lower the conductivity, and greatly if their masses differ widely.", "An element's sites are numbered in the order in which the structure lists them.", "Wavevectors q are in the reciprocal axes of the conventional cell.", "The values leave out spin–orbit coupling.", "The remaining notes are on the crystal's structure and ground state.", "Without a U, the gap in r²SCAN+rVV10 of a compound with moments on an open d shell can be several times too narrow.", "With spin–orbit coupling a gap in r²SCAN+rVV10 is usually too narrow, so it needn't be nearer the real one than the gap without.", "The magnetic orders were compared without spin–orbit coupling, which is strong on Re, and can change which is lowest.", "r²SCAN+rVV10 can choose the wrong magnetic order, or give one to a crystal that really has none."], "caution": "Some of these results are doubtful; see the notes after them.", "values": {"conductivity_W_per_m_K": null}, "structure": {"cell": {"a": 6.945, "c": 17.648}, "sites": [["K", "4c", 0, 0.5, 0], ["K", "4d", 0, 0.5, 0.25], ["Re", "4e", 0, 0, 0.1063], ["O", "2a", 0, 0, 0], ["Cl", "4e", 0, 0, 0.2422], ["Cl", "16m", 0.2424, 0.2424, 0.112]], "relaxed_in": "r²SCAN+rVV10", "starting_structure": "a calculated one from the Materials Project"}, "ground_state": {"method": "r²SCAN+rVV10", "program": "dft", "energy_above_hull_meV_per_atom": 16, "magnetic_order": "antiferromagnetic"}, "notes_on_the_results": {"notes": ["The conductivity isn't settled, since at 300 K the calculated widths of its phonons are on average 8.7% of their frequencies, and we trust this perturbation theory only up to 8%. Without four-phonon scattering, whose calculated rates are unsure once they are so high, the mean width would be 4.8%. The fitted force constants give no imaginary phonon.", "The solution itself came to 0.48 W/(m K), as a mean over directions. That and the figures below may be far off, and count as no values. In our tests, crystals that were too anharmonic mostly came out at 0.4 to 0.9 times their measured conductivities, but CuI at 4 times. The force constants were fitted to the forces in 34 randomly displaced supercells, with Born charges found by perturbation theory with PBEsol+U, on the crystal as relaxed in that, with a U of 2.5 eV on Re.", "By direction, the solution came to 0.50 W/(m K) in the plane of a and b, and 0.46 along c.", "The forces are those of the antiferromagnetic state that was calculated, at 0 K. Its spins then have less symmetry than the crystal, so the fit averages the force constants over their domains, and misses the harmonic forces by 1.7%. Heat that the spins carry is left out, and so is their scattering of phonons. That scattering would lower the lattice's part, above all where the spins are disordered. In our test at 300 K, MnF₂, MnO and MnTe, and NiO and Fe₂O₃ with a U, came out at 0.7 to 1.4 times their measured conductivities, but Cr₂O₃ at 3.4 times.", "The heat capacity is 1.53 MJ/(m³ K). In displacements as large as classical thermal motion's, the cubic forces are 19% of the harmonic ones. The strongest bonds set that figure, which says little of a loosely held atom. Over all the modes, most of which carry little heat, the phonons' widths are on average 8.7% of their frequencies, and would be 4.8% without four-phonon scattering. Four-phonon collisions make 22% of the scattering of those that carry the heat.", "Half of the heat is carried by phonons below 30 cm⁻¹, and nine tenths below 285, in a spectrum that reaches 875 and whose widest gap runs from 379 to 868. Half is carried by free paths of over 5.8 nm, in modes that hold 0.93% of the heat capacity. Half is carried by phonons that are faster than 1.6 km/s, and half by those that live longer than 3.6 ps. These medians follow whichever modes still carry the heat, so more scattering can raise them.", "By frequency, in steps of 50 cm⁻¹ from zero, the shares of the heat are 71, 10, 5, 5, 0, 4 and 6%. By branch, counted from the lowest at each wavevector, the first 6 carry 22, 22, 24, 2, 2 and 2%, and the other 45 together 27%.", "These are the 8 modes with the largest shares of the heat on this mesh of 486 wavevectors, each with its number of equivalent wavevectors, its frequency, speed and lifetime, and their joint share: branch 3 at q = (1/9, 0, 0), ×4, 17 cm⁻¹, 3.1 km/s, 12 ps, 4.8%; branch 3 at q = (1/9, 0, 1/3), ×8, 27 cm⁻¹, 3.0 km/s, 5.3 ps, 3.8%; branch 3 at q = (0, 0, 1/3), ×2, 21 cm⁻¹, 3.2 km/s, 14 ps, 3.7%; branch 2 at q = (1/9, 0, 1/3), ×8, 16 cm⁻¹, 1.8 km/s, 13 ps, 3.4%; branch 2 at q = (1/9, 0, 0), ×4, 10 cm⁻¹, 1.9 km/s, 18 ps, 2.8%; branch 3 at q = (1/9, 1/9, 0), ×4, 21 cm⁻¹, 2.7 km/s, 9.7 ps, 2.7%; branch 1 at q = (1/9, 0, 0), ×4, 7 cm⁻¹, 1.4 km/s, 33 ps, 2.7%; branch 3 at q = (1/9, 1/9, 1/3), ×8, 30 cm⁻¹, 2.7 km/s, 4.7 ps, 2.4%. The modes nearest Γ also stand for the longer waves that the mesh misses, so their shares, and those of the lowest frequencies, depend on the mesh. The four-phonon rates are sampled at random, so the lifetime and share of a mode that is scattered mostly that way can be far off.", "It would be 25% higher without four-phonon scattering, 3% higher with one isotope of each element, and the same by relaxation times, which treat every collision as resisting the flow. Tunnelling between modes gives 33% of it, or 0.16 W/(m K), which is left out of the shares of the heat above. Our own correction for the longest sound waves, which phono3py's mesh samples poorly, gives 9% of the conductivity. In grains of 100 nm, whose walls scatter every phonon, it is 0.45 W/(m K), or 94% as much. That includes 0.16 W/(m K) of tunnelling, which was calculated again with the walls' scattering added to the modes' widths. Of the heat in those grains, tunnelling aside, half is carried below 32 cm⁻¹ and nine tenths below 293, and the lowest three branches carry 64%. With tunnelling, the conductivity within such a grain is 0.46 W/(m K) along a, 0.46 along b and 0.41 along c. Tunnelling isn't calculated again for the mean values without four-phonon scattering and with one isotope of each element, but is held at 0.16 W/(m K).", "By the fitted force constants, the lowest optical mode at Γ is 47 cm⁻¹, with 70% of its kinetic energy on Cl (37% on Cl2 and 33% on Cl1) and 29% on Re; and the lowest mode of the waves that double the cell, at q = (1/2, 0, 1/2), is 27 cm⁻¹, moving the atoms mostly perpendicular to c, with 45% of its kinetic energy on Re and 44% on Cl (32% on Cl2 and 13% on Cl1). Under 40 cm⁻¹ the fit can be off by tens of cm⁻¹, and can hide a weak instability. A mode can be low because its atoms are heavy, so these shares needn't show which atom is held most loosely.", "At 300 K its phonons are strongly damped. Heat then also shifts their frequencies, which is left out, and can change the value by a third or more.", "A separate calculation of its harmonic spectrum, by frozen waves, found no imaginary mode at its own wavevectors.", "The remaining notes are on the crystal's structure and ground state.", "The ground state's band edges weren't searched for again with spin–orbit coupling, so its gap with that may be too wide."]}, "run_times": {"this_property": ["Drawing of randomly displaced supercells: 2 s on 4 vCPUs (AMD EPYC).", "r²SCAN+rVV10 single point, 38 runs (spin-polarised): from 43 s (102 atoms, 4 k-points) to 2.9 min (170 atoms, 6 k-points) on 16 vCPUs, summing to 49 min.", "PBEsol+U single point, 2 runs (34 atoms, spin-polarised): 18 s (3×3×3 k-mesh) and 25 s (60 k-points) on 16 vCPUs (Intel Xeon).", "PBEsol+U relaxation (34 atoms, 3×3×3 k-mesh, spin-polarised, 6 steps): 4 s on one H100 GPU.", "PBEsol+U single point with band energies, 2 runs (34 atoms, 60 k-points, spin-polarised): 4 s (bands at 21 k-points) and 4 s (bands at 40 k-points) on one H100 GPU.", "PBEsol+U DFPT permittivity and Born charges with their ground state (34 atoms, 3×3×3 k-mesh, further k-points of its own for the field's response, spin-polarised): 81 s on 16 vCPUs (AMD EPYC).", "phono3py and FourPhonon, phonon Boltzmann transport with three-phonon scattering and randomly sampled four-phonon processes, after a fit of force constants to given forces (17 atoms, 486 three-phonon q-points): 3.5 min on 16 vCPUs (AMD EPYC).", "Together these used 15 vCPU-hours and 12 s of an H100."]}}